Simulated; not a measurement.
{"formula": "VNi9Zn2", "space_group": "P4/mmm", "property": "plasma frequency and Fermi velocity", "method": {"name": "r²SCAN", "program": "The DFT code and BoltzTraP2 26.3.1", "known_error": "In our tests on 28 metals, its plasma frequencies missed the measured ones by 13% in the median and were mostly too high, most of all in the magnets Fe and FeSn, at 1.7 and 2.6 times the measured."}, "notes": ["BoltzTraP2 interpolated the bands from 980 irreducible k-points. The sums over the Fermi surface are at 300 K, without spin–orbit coupling. The plasma frequency is Drude's, unscreened. All electrons are taken to have one mean free path λ, which isn't calculated. Correlations that make electrons heavier are left out.", "These are the figures of the magnetic order that is given, and can change much with that order.", "The remaining notes are on the crystal's structure and ground state.", "r²SCAN can give a metal moments that are too large, or that the real one lacks, and can choose the wrong order."], "caution": "The crystal's structure or ground state is in some doubt; see the notes after the results.", "values": {"plasma_frequency_eV": 3.05, "rms_fermi_velocity_1e5_m_per_s": 2.7, "resistivity_times_mean_free_path_1e-16_ohm_m2": 16.9, "lowest_plasma_frequency_eV": 2.41, "highest_plasma_frequency_eV": 3.33, "resistivity_times_mean_free_path_along_best_axis_1e-16_ohm_m2": 14.2, "resistivity_times_mean_free_path_along_worst_axis_1e-16_ohm_m2": 27.7, "spin_polarisation_of_current_percent": -1}, "structure": {"cell": {"a": 3.525, "c": 10.564}, "sites": [["V", "1a", 0, 0, 0], ["Ni", "1c", 0.5, 0.5, 0], ["Ni", "2e", 0, 0.5, 0.5], ["Ni", "2h", 0.5, 0.5, 0.3322], ["Ni", "4i", 0, 0.5, 0.1624], ["Zn", "2g", 0, 0, 0.3332]], "relaxed_in": "r²SCAN", "starting_structure": "a calculated one, made by putting other elements into a structure from the Materials Project or the Crystallography Open Database and relaxing it with the learned potential PET-OMat"}, "ground_state": {"method": "r²SCAN", "program": "dft", "energy_above_hull_meV_per_atom": 6, "magnetic_order": "ferromagnetic", "kind_of_order_is_decided_in_this_method": false}, "notes_on_the_results": {"notes": ["The plasma frequency is 3.33 eV in the ab plane and 2.41 along c, with a root mean square of 3.05.", "The resistivity times λ is 14.2 × 10⁻¹⁶ Ω m² in the ab plane and 27.7 along c, with a harmonic mean of 16.9.", "The mean plasma frequency is 2.15 eV for the majority spin and 2.17 eV for the minority spin, which add in squares. In these sums the two spins have 0.08 and 0.46 states per eV and atom, with root-mean-square velocities of 5.00 and 2.07 × 10⁵ m/s. With one relaxation time, the current's spin polarisation is 1%, in favour of the minority spin.", "The remaining notes are on the crystal's structure and ground state.", "The magnetic order is undecided, since the lowest states are too close to rank with confidence."]}, "run_times": {"this_property": ["r²SCAN single point with band energies, 9 runs (12 atoms, 784 k-points, spin-polarised): from 20 s (bands at 72 k-points) to 50 s (bands at 320 k-points) on 16 vCPUs (AMD EPYC), summing to 4.9 min.", "BoltzTraP2, band interpolation and Boltzmann transport, 4 runs (12 atoms, 23 bands): from 9 s (72 irreducible k-points) to 18 s (980 irreducible k-points) on 4 vCPUs (AMD EPYC), summing to 48 s.", "Together these used 82 vCPU-minutes."]}}